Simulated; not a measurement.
{"formula": "ZrRu3Ga2", "space_group": "P4/mmm", "property": "optical response and colour of a metal", "method": {"name": "r²SCAN", "program": "dft", "known_error": "In our tests on 21 metals, its reflectance near 633 nm missed the measured one by 4 percentage points in the median, but by 19 to 28 in copper, TiN and AuAl₂, and in an earlier test by 38 in VN."}, "notes": ["The spectrum is that of independent particles, without local fields or spin–orbit coupling. The free electrons' damping isn't calculated, but taken as 0.1 eV. The transitions between bands are smeared by 0.1 eV, and their lifetimes, which would smooth peaks and dips, are left out.", "A reflectance is a flat surface's at normal incidence, and the colour is that of its mirror reflection in daylight. They and ε are means over polarisations. The film is free-standing and has that mean ε, and the sunlight is AM1.5G. The sphere is far smaller than the wavelength, and a value for a range is a mean over photon energy.", "The lowest plasmon is taken as the first energy at which ε₁ rises through zero with an ε₂ under 2, or under 5 if that zero is sharp. The strongest peak of energy loss can lie far higher. Over 8 eV ε₁ often grazes zero, so the plasmon can be many eV wide, and another zero could have counted. Its energy hasn't been tested against measurement."], "values": {"unscreened_plasma_energy_of_free_electrons_eV": 5.51, "least_unscreened_plasma_energy_over_polarisations_eV": 5.13, "polarisation_of_plasmon_and_onset": "none, as they are those of the mean ε", "lowest_plasmon_eV": 20.29, "interband_onset_eV": null, "reflectance_percent": {"450 nm": 49, "550 nm": 44, "633 nm": 44, "650 nm": 44}, "permittivity_at_633_nm": {"ε1": 9.7, "ε2": 16}, "interband_ε2": {"0.5 eV": 29, "0.75 eV": 15, "1 eV": 13, "1.25 eV": 9.5, "1.5 eV": 10, "2 eV": 16, "3 eV": 20, "5 eV": 10}, "colour_CIELAB": {"L*": 73, "a*": 1, "b*": -4, "C*": 4}, "sunlight_absorbed_by_an_opaque_piece_percent": 47, "daylight_through_a_10_nm_film_percent": 26, "width_of_hyperbolic_range_eV": 0.0, "absorption_of_a_small_sphere_in_water_um2_per_um3": {"400 to 700 nm": 9.8, "700 to 1350 nm": 8.5}, "mean_interband_ε2_from_800_to_2500_nm": 13}, "structure": {"cell": {"a": 3.135, "c": 9.025}, "sites": [["Zr", "1a", 0, 0, 0], ["Ru", "1d", 0.5, 0.5, 0.5], ["Ru", "2h", 0.5, 0.5, 0.1811], ["Ga", "2g", 0, 0, 0.341]], "relaxed_in": "r²SCAN", "starting_structure": "a calculated one from the Alexandria database"}, "ground_state": {"method": "r²SCAN", "program": "dft", "energy_above_hull_meV_per_atom": 78, "magnetic_order": "none"}, "notes_on_the_results": {"notes": ["The free electrons' plasma energy is 5.51 eV (5.7 across c and 5.1 along c). The mean ε₁ first rises through zero at 1.35 eV, but with an ε₂ of 10 that is too damped to count as a plasmon. The lowest zero that is sharp, or has little loss, is the plasmon at 20.29 eV.", "Up to 8 eV, the mean ε₂ of the transitions between bands has a local peak of 20 at 2.9 eV. It is already over 1 at 0.3 eV, the lowest energy that is looked at, so no onset is given. A clear window, in which it stays under 1 just above the plasmon, is looked for only where the plasmon lies under 5 eV.", "At 633 nm, depending on the polarisation, it reflects 46% across c and 40% along c, a contrast of 7 points by the unrounded values.", "Between 0.5 and 5 eV, a small sphere of it in water absorbs with its most prominent peak at 1.23 eV, where its cross-section for each volume is 12 μm² per μm³ and ε is −2.0 + 9.2i for the polarisation that absorbs most. By 5 eV that cross-section has risen further, to 48. The sphere's plasmon needs ε₁ near −3.5 and a small ε₂.", "From 3.49 eV to 4.28 eV, ε₁ is negative for one polarisation and positive for another, and that is the widest of several such stretches. But to count as hyperbolic it has to be larger in size than ε₂ in both, and no such range is 0.05 eV wide. Within that stretch it comes nearest at 3.96 eV, where ε is −1.8 + 14i across c and 5.6 + 17i along c.", "The remaining notes are on the crystal's structure and ground state.", "The crystal lies 78 meV per atom above another structure of this formula, one built by analogy with a form of HfRu₃Ga₂, in space group P-3m1."]}, "run_times": {"this_property": ["r²SCAN single point with independent-particle optics (6 atoms, 726 k-points, 363-point k-mesh for the optics, 92 bands, k·p interpolation between the k-points): 84 s on 4 vCPUs (Intel Xeon)."]}}